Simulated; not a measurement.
{"material": "amorphous SiO₂ on monolayer WSe₂", "family": "amorphous insulators on monolayer channels", "design": {"channel": "WSe2", "host": "Si", "guest": null, "share": 0.3, "nitrogen": 0}, "what": "one periodic stack of amorphous SiO₂ and monolayer WSe₂, with two interfaces", "formula": "W12H8O96Se24Si46", "method": "A stack is periodic, with one perfect trigonal prismatic sheet of 12 formula units between the two faces of a film of the insulator. The film was melted and quenched alone by the learned potential PET-MAD, with every mass set to 25 u, and four hydrogens on each face, which extra anions balance (two H₂O in an oxide). Restraints kept it within 21 Å, the anions apart, and each hydrogen on an anion near its face. That potential, with D3's dispersion, laid the sheet on the film and set the stack's height. Then r²SCAN+rVV10 relaxed its atoms for up to about eight steps at Γ, and r²SCAN at one other k-point lined up the sheet and the film's middle by the potentials at their atoms. The insulator's edges are medians over 6 cells of the glass alone, which PET-MAD quenched and r²SCAN relaxed. They are from PBE0 with 1/ε∞ of exact exchange, in one snapshot of PET-MAD's zero-point and 300 K vibrations. The sheet is cut from the 2H crystal, as r²SCAN+rVV10 relaxes that. Its edges are the free sheet's in HSE06, each moved as spin–orbit coupling moves r²SCAN's. The code is our DFT code, but for the crystal, the spin–orbit shifts and the glass's ε∞, which are VASP's.", "check_against_measurements": {"summary": "This method failed its check, against 20 barriers for holes by photoemission on MoS₂ and WS₂ of one or more layers. A change of insulator was 1.31 eV off (root mean square), where 0.5 was allowed and predicting no change gives 1.28. The values were 1.0 eV off, and the worst, one each of TiO₂ and ZnO, 2.5 eV. Three changes of channel on silica were 0.95 eV off, against 0.57. Six conduction edges by internal photoemission were from 0.4 eV too low to 1.4 eV too high. These figures are from before hydrogen was tethered to the anions in the melt. The channel's gap, which the barrier for electrons subtracts, is unchecked, as are the density, the permittivity and the bonds.", "properties": {}}, "caveats": ["The barriers rest on the dipoles of the film's faces, which the potential and the assumed amount of hydrogen set, and the standard errors leave that out. The potential feels no long-range field, and nothing keeps a film unpolarised. So a stack's barriers are for the film's middle, between faces whose own can differ by 2 eV. An insulator that is grown on a sheet may meet it quite differently, and its screening of the sheet's gap isn't included.", "A stack has a gap if r²SCAN gives it over 0.3 eV at its one k-point. The others are averaged in, and the mean is unsound if they are the majority.", "By our own rule, a cell is partly crystallised if its cations' strongest Bragg peak is over half a perfect crystal's. Glassy ones have 0.15 to 0.4 of it, and some lie between.", "The hybrid's gaps of these glasses can miss those of real films by about 2 eV either way. Silica's is 9.9 eV against a measured 8.9 (Afanas'ev and Stesmans, 2000).", "The quick quench leaves defects in some films, such as molecules of water, or silicon with under four anions."], "against_photoemission": "In this design's estimate for four sheets, against channels of more than one layer, the insulator's conduction edge over the channel's valence edge is 0.70 eV below one group's measured value.", "this_stack": {"electron_barrier_ev": 1.623, "hole_barrier_ev": 6.444, "r2scan_gap_at_one_k_point_ev": 2.281}, "mean_of_all_stacks": {"electron_barrier_ev": 2.394, "hole_barrier_ev": 5.673, "percent_with_a_gap": 93.75}, "partly_crystallised": false, "strongest_bragg_peak_of_the_cations": 0.209, "closest_pair_across_without_hydrogen": {"atoms": "Se–O", "angstrom": 3.14}, "hydrogens_on_no_anion": 0, "quench_ps": 13.8, "structure_from_learned_potential": {"lattice_angstrom": [[11.424, 0.0, 0.0], [-5.712, 9.894, 0.0], [0.0, 0.0, 29.296]], "sites_fractional": [["W", 0.1498, 0.6547, 0.0578], ["Se", 0.8162, 0.3214, 0.0017], ["Se", 0.8171, 0.3214, 0.1133], ["W", 0.3161, 0.988, 0.0576], ["Se", 0.9836, 0.6554, 0.0013], ["Se", 0.983, 0.6545, 0.1148], ["W", 0.1492, 0.154, 0.0572], ["Se", 0.8167, 0.8222, 0.0014], ["Se", 0.8158, 0.8215, 0.1146], ["W", 0.3162, 0.488, 0.0572], ["Se", 0.9824, 0.154, 0.0006], ["Se", 0.9831, 0.1543, 0.1139], ["W", 0.4825, 0.8215, 0.058], ["Se", 0.1499, 0.4886, 0.0006], ["Se", 0.1502, 0.4876, 0.1143], ["W", 0.4832, 0.3214, 0.057], ["Se", 0.1486, 0.9863, 0.0011], ["Se", 0.1497, 0.9888, 0.1144], ["W", 0.65, 0.6548, 0.0576], ["Se", 0.3162, 0.321, 0.0004], ["Se", 0.3161, 0.3207, 0.1134], ["W", 0.8153, 0.9881, 0.0578], ["Se", 0.4837, 0.6556, 0.0009], ["Se", 0.4829, 0.6542, 0.1142], ["W", 0.6481, 0.1537, 0.0578], ["Se", 0.3163, 0.8213, 0.001], ["Se", 0.3158, 0.8216, 0.1146], ["W", 0.8168, 0.4894, 0.0576], ["Se", 0.4827, 0.1543, 0.0006], ["Se", 0.4824, 0.1555, 0.1143], ["W", 0.9829, 0.8211, 0.0581], ["Se", 0.6506, 0.4886, 0.0007], ["Se", 0.6492, 0.4876, 0.1141], ["W", 0.9845, 0.3215, 0.0574], ["Se", 0.6486, 0.9882, 0.0014], ["Se", 0.6491, 0.9882, 0.1148], ["O", 0.104, 0.3577, 0.6977], ["Si", 0.8257, 0.083, 0.4517], ["O", 0.7741, 0.5579, 0.5196], ["O", 0.129, 0.2725, 0.3], ["Si", 0.6441, 0.7255, 0.3245], ["O", 0.6087, 0.3292, 0.3468], ["O", 0.0929, 0.617, 0.3372], ["O", 0.9397, 0.7307, 0.5838], ["Si", 0.9698, 0.2141, 0.7057], ["O", 0.3279, 0.3412, 0.7558], ["O", 0.4471, 0.8405, 0.4095], ["O", 0.8624, 0.4813, 0.9077], ["O", 0.8062, 0.7883, 0.3161], ["O", 0.0298, 0.7056, 0.5017], ["O", 0.0626, 0.928, 0.6504], ["O", 0.1588, 0.4362, 0.6104], ["Si", 0.3667, 0.4641, 0.5213], ["Si", 0.4675, 0.293, 0.5578], ["O", 0.8383, 0.579, 0.8305], ["Si", 0.2101, 0.4682, 0.663], ["O", 0.2024, 0.3628, 0.5302], ["Si", 0.9321, 0.5088, 0.342], ["O", 0.9249, 0.269, 0.2438], ["O", 0.1372, 0.1487, 0.6046], ["Si", 0.5222, 0.3198, 0.834], ["Si", 0.0413, 0.2305, 0.2511], ["O", 0.6111, 0.836, 0.3479], ["O", 0.8226, 0.6951, 0.9082], ["O", 0.3323, 0.0871, 0.3714], ["O", 0.5893, 0.302, 0.5265], ["O", 0.8731, 0.8183, 0.509], ["O", 0.6195, 0.4128, 0.7937], ["Si", 0.7214, 0.2299, 0.7049], ["O", 0.951, 0.1884, 0.7599], ["O", 0.0441, 0.514, 0.4526], ["Si", 0.5284, 0.5271, 0.2535], ["O", 0.5846, 0.0299, 0.8357], ["O", 0.4717, 0.4366, 0.55], ["Si", 0.3475, 0.3373, 0.7018], ["Si", 0.1118, 0.6259, 0.4931], ["O", 0.2791, 0.8851, 0.3148], ["O", 0.9358, 0.0228, 0.444], ["O", 0.3922, 0.4627, 0.4667], ["Si", 0.8961, 0.6241, 0.8805], ["Si", 0.1735, 0.0937, 0.5593], ["O", 0.4772, 0.4099, 0.2926], ["Si", 0.1023, 0.0863, 0.6562], ["O", 0.3745, 0.8636, 0.6858], ["Si", 0.5373, 0.4259, 0.3439], ["O", 0.3206, 0.1841, 0.5381], ["Si", 0.8869, 0.7426, 0.3506], ["O", 0.2044, 0.6432, 0.851], ["Si", 0.4528, 0.0012, 0.7146], ["Si", 0.751, 0.3449, 0.881], ["O", 0.8512, 0.2301, 0.6841], ["O", 0.397, 0.3482, 0.8422], ["O", 0.5741, 0.0634, 0.3594], ["O", 0.0364, 0.3835, 0.8267], ["O", 0.3603, 0.2184, 0.4497], ["O", 0.2644, 0.7337, 0.4769], ["Si", 0.7186, 0.0804, 0.8673], ["O", 0.895, 0.4515, 0.2913], ["O", 0.0582, 0.7375, 0.8852], ["O", 0.4031, 0.9658, 0.7674], ["O", 0.4723, 0.2507, 0.6091], ["Si", 0.9066, 0.3838, 0.4361], ["O", 0.7827, 0.3727, 0.4653], ["Si", 0.1706, 0.5253, 0.814], ["O", 0.4554, 0.1292, 0.2937], ["O", 0.2723, 0.1281, 0.9118], ["O", 0.4484, 0.1593, 0.8235], ["O", 0.8502, 0.5872, 0.3554], ["O", 0.3611, 0.5915, 0.5455], ["O", 0.706, 0.0036, 0.4173], ["O", 0.9792, 0.0671, 0.2639], ["O", 0.602, 0.4385, 0.4506], ["O", 0.423, 0.378, 0.3831], ["Si", 0.0809, 0.842, 0.6092], ["O", 0.1351, 0.228, 0.8204], ["O", 0.6168, 0.5908, 0.3541], ["Si", 0.3114, 0.0418, 0.318], ["O", 0.4945, 0.3593, 0.6901], ["O", 0.9776, 0.093, 0.6791], ["O", 0.1386, 0.2861, 0.2072], ["O", 0.1682, 0.7743, 0.6251], ["O", 0.1609, 0.9486, 0.5685], ["Si", 0.9185, 0.973, 0.5016], ["Si", 0.1737, 0.7678, 0.847], ["O", 0.7383, 0.3158, 0.7489], ["O", 0.2334, 0.1856, 0.6858], ["Si", 0.9928, 0.2297, 0.8124], ["O", 0.7894, 0.3419, 0.8285], ["O", 0.9054, 0.2423, 0.4463], ["O", 0.2943, 0.4954, 0.8127], ["O", 0.6664, 0.5518, 0.2298], ["Si", 0.1573, 0.776, 0.3463], ["O", 0.1084, 0.5461, 0.5391], ["O", 0.6144, 0.069, 0.7143], ["Si", 0.085, 0.1116, 0.3074], ["O", 0.1122, 0.7365, 0.7099], ["Si", 0.5825, 0.9357, 0.3805], ["O", 0.7102, 0.2043, 0.293], ["O", 0.1981, 0.7946, 0.3992], ["O", 0.4184, 0.1048, 0.6874], ["Si", 0.0592, 0.6558, 0.7573], ["Si", 0.6875, 0.4191, 0.4911], ["O", 0.4037, 0.481, 0.2175], ["O", 0.0611, 0.0751, 0.5217], ["O", 0.2022, 0.0759, 0.2968], ["O", 0.9007, 0.553, 0.7544], ["O", 0.0243, 0.0597, 0.3587], ["O", 0.8628, 0.1259, 0.8423], ["O", 0.8909, 0.8135, 0.3996], ["O", 0.1098, 0.7682, 0.7978], ["O", 0.6058, 0.3433, 0.882], ["Si", 0.3007, 0.0749, 0.4255], ["Si", 0.1994, 0.486, 0.5591], ["Si", 0.2876, 0.3509, 0.8075], ["Si", 0.4445, 0.3774, 0.4375], ["O", 0.5605, 0.6701, 0.2773], ["O", 0.6667, 0.2813, 0.6623], ["Si", 0.9056, 0.7021, 0.5298], ["O", 0.8053, 0.0219, 0.5039], ["O", 0.6905, 0.9498, 0.8982], ["O", 0.0449, 0.821, 0.336], ["O", 0.343, 0.4564, 0.6726], ["O", 0.734, 0.2032, 0.9009], ["O", 0.2338, 0.6152, 0.6716], ["O", 0.8962, 0.3954, 0.3811], ["Si", 0.5136, 0.249, 0.662], ["Si", 0.8223, 0.318, 0.2604], ["O", 0.7533, 0.3528, 0.218], ["O", 0.3608, 0.9907, 0.4509], ["Si", 0.2231, 0.7489, 0.6734], ["Si", 0.3209, 0.8388, 0.4351], ["O", 0.1421, 0.5747, 0.7658], ["Si", 0.0041, 0.9712, 0.4036], ["Si", 0.5891, 0.1853, 0.3254], ["O", 0.1368, 0.9954, 0.4295], ["Si", 0.7786, 0.4413, 0.7885], ["O", 0.3159, 0.91, 0.8529], ["Si", 0.4415, 0.016, 0.8197], ["H", 0.2347, 0.3464, 0.2131], ["H", 0.7729, 0.3363, 0.1872], ["H", 0.4239, 0.539, 0.191], ["H", 0.683, 0.4776, 0.2242], ["H", 0.2782, 0.0592, 0.8947], ["H", 0.7276, 0.6527, 0.9016], ["H", 0.766, 0.9351, 0.9009], ["H", 0.2966, 0.2006, 0.8903]]}, "structure_after_r2scan": {"lattice_angstrom": [[11.424, 0.0, 0.0], [-5.712, 9.894, 0.0], [0.0, 0.0, 29.296]], "sites_fractional": [["W", 0.1093, 0.6374, 0.0571], ["Se", 0.7757, 0.3048, 0.0008], ["Se", 0.7767, 0.3042, 0.1126], ["W", 0.2755, 0.9716, 0.0567], ["Se", 0.9438, 0.6394, 0.0005], ["Se", 0.9431, 0.6382, 0.1144], ["W", 0.1088, 0.1369, 0.0563], ["Se", 0.7765, 0.8059, 0.0003], ["Se", 0.7756, 0.805, 0.1141], ["W", 0.2754, 0.4707, 0.0565], ["Se", 0.942, 0.1375, 0.9994], ["Se", 0.9434, 0.1378, 0.1138], ["W", 0.4429, 0.8053, 0.0572], ["Se", 0.1094, 0.4716, 0.9994], ["Se", 0.11, 0.471, 0.114], ["W", 0.4434, 0.3044, 0.0559], ["Se", 0.108, 0.9695, 0.9996], ["Se", 0.1098, 0.9722, 0.114], ["W", 0.6098, 0.6379, 0.0568], ["Se", 0.2757, 0.3043, 0.9992], ["Se", 0.2767, 0.3034, 0.1127], ["W", 0.7753, 0.9719, 0.0571], ["Se", 0.4431, 0.6387, 1.0], ["Se", 0.4424, 0.637, 0.1136], ["W", 0.6075, 0.1363, 0.057], ["Se", 0.276, 0.8043, 1.0], ["Se", 0.2757, 0.8052, 0.1139], ["W", 0.7766, 0.4731, 0.057], ["Se", 0.4429, 0.137, 0.9992], ["Se", 0.4418, 0.1384, 0.1137], ["W", 0.9429, 0.805, 0.0574], ["Se", 0.6107, 0.4724, 0.9994], ["Se", 0.6086, 0.4704, 0.1136], ["W", 0.9446, 0.3048, 0.0567], ["Se", 0.6083, 0.9712, 1.0], ["Se", 0.6091, 0.9714, 0.1144], ["O", 0.1156, 0.3631, 0.6974], ["Si", 0.8358, 0.0893, 0.4525], ["O", 0.782, 0.5678, 0.5204], ["O", 0.1584, 0.2909, 0.3035], ["Si", 0.6526, 0.7298, 0.3245], ["O", 0.6162, 0.3336, 0.3482], ["O", 0.094, 0.6216, 0.3372], ["O", 0.9515, 0.7366, 0.5842], ["Si", 0.9801, 0.22, 0.7055], ["O", 0.3436, 0.3592, 0.7555], ["O", 0.4627, 0.8473, 0.4116], ["O", 0.8742, 0.4818, 0.9041], ["O", 0.8162, 0.7956, 0.3189], ["O", 0.0383, 0.7114, 0.5014], ["O", 0.0746, 0.9307, 0.6515], ["O", 0.1601, 0.4322, 0.6093], ["Si", 0.3687, 0.466, 0.5201], ["Si", 0.4731, 0.2985, 0.5575], ["O", 0.8506, 0.5789, 0.8271], ["Si", 0.2204, 0.4666, 0.6611], ["O", 0.2043, 0.3647, 0.5285], ["Si", 0.9326, 0.5181, 0.3444], ["O", 0.9551, 0.3045, 0.2542], ["O", 0.1608, 0.1581, 0.6087], ["Si", 0.5322, 0.3201, 0.8326], ["Si", 0.0627, 0.2533, 0.2562], ["O", 0.6177, 0.8403, 0.3472], ["O", 0.8243, 0.6899, 0.9051], ["O", 0.3404, 0.0881, 0.3725], ["O", 0.5964, 0.3103, 0.5263], ["O", 0.8868, 0.8279, 0.5092], ["O", 0.6282, 0.4151, 0.7923], ["Si", 0.7309, 0.2322, 0.7025], ["O", 0.9575, 0.1957, 0.7593], ["O", 0.0527, 0.5205, 0.4522], ["Si", 0.5445, 0.5327, 0.2529], ["O", 0.5933, 0.0288, 0.8351], ["O", 0.475, 0.4407, 0.5489], ["Si", 0.3585, 0.3382, 0.7025], ["Si", 0.1198, 0.631, 0.4931], ["O", 0.2846, 0.888, 0.3147], ["O", 0.9572, 0.0425, 0.4472], ["O", 0.3943, 0.4643, 0.4656], ["Si", 0.9023, 0.6236, 0.8781], ["Si", 0.1836, 0.0994, 0.562], ["O", 0.4869, 0.4149, 0.2925], ["Si", 0.1157, 0.0891, 0.6594], ["O", 0.3865, 0.8646, 0.6841], ["Si", 0.5446, 0.4304, 0.3437], ["O", 0.3262, 0.1891, 0.5375], ["Si", 0.8976, 0.7557, 0.3548], ["O", 0.2089, 0.645, 0.8511], ["Si", 0.4651, 0.0024, 0.713], ["Si", 0.7618, 0.3438, 0.8788], ["O", 0.8639, 0.2371, 0.6821], ["O", 0.4062, 0.3468, 0.8415], ["O", 0.5858, 0.0699, 0.3611], ["O", 0.0447, 0.3824, 0.8286], ["O", 0.3782, 0.2248, 0.4501], ["O", 0.2739, 0.737, 0.4778], ["Si", 0.7281, 0.0776, 0.8668], ["O", 0.8789, 0.4648, 0.2943], ["O", 0.0627, 0.743, 0.8818], ["O", 0.4176, 0.9675, 0.7656], ["O", 0.4777, 0.2574, 0.6088], ["Si", 0.9129, 0.3912, 0.4367], ["O", 0.7912, 0.3848, 0.4658], ["Si", 0.1782, 0.5247, 0.8159], ["O", 0.4657, 0.1323, 0.2951], ["O", 0.2608, 0.1134, 0.9093], ["O", 0.4588, 0.1604, 0.8206], ["O", 0.8605, 0.6013, 0.3631], ["O", 0.3627, 0.5921, 0.545], ["O", 0.7235, 0.0067, 0.4159], ["O", 0.9922, 0.0889, 0.2695], ["O", 0.6111, 0.4518, 0.4513], ["O", 0.4298, 0.3814, 0.383], ["Si", 0.0931, 0.8459, 0.6101], ["O", 0.1449, 0.2291, 0.8174], ["O", 0.6225, 0.5952, 0.3547], ["Si", 0.3208, 0.0458, 0.3187], ["O", 0.5051, 0.3583, 0.6909], ["O", 0.9893, 0.0983, 0.6795], ["O", 0.1502, 0.3028, 0.2105], ["O", 0.1812, 0.7775, 0.6239], ["O", 0.1716, 0.9539, 0.5692], ["Si", 0.9273, 0.9819, 0.5043], ["Si", 0.1799, 0.7702, 0.8451], ["O", 0.7391, 0.315, 0.7461], ["O", 0.2426, 0.1821, 0.6915], ["Si", 0.0014, 0.2301, 0.8124], ["O", 0.7965, 0.3394, 0.8256], ["O", 0.9079, 0.2484, 0.4476], ["O", 0.3035, 0.4972, 0.8163], ["O", 0.6896, 0.5625, 0.2348], ["Si", 0.1649, 0.7808, 0.3472], ["O", 0.1114, 0.548, 0.5389], ["O", 0.6266, 0.07, 0.7104], ["Si", 0.104, 0.1282, 0.3105], ["O", 0.1228, 0.7264, 0.7076], ["Si", 0.595, 0.9412, 0.3809], ["O", 0.7224, 0.2113, 0.2943], ["O", 0.2127, 0.7974, 0.3995], ["O", 0.4287, 0.1042, 0.685], ["Si", 0.0694, 0.65, 0.756], ["Si", 0.6955, 0.4299, 0.4917], ["O", 0.4245, 0.4831, 0.2155], ["O", 0.0625, 0.0825, 0.5286], ["O", 0.2125, 0.0819, 0.298], ["O", 0.911, 0.5477, 0.7517], ["O", 0.0465, 0.0777, 0.3623], ["O", 0.8717, 0.122, 0.841], ["O", 0.9006, 0.8314, 0.4025], ["O", 0.1202, 0.7669, 0.7946], ["O", 0.6169, 0.3429, 0.8801], ["Si", 0.3135, 0.0794, 0.4268], ["Si", 0.2013, 0.4862, 0.5586], ["Si", 0.2983, 0.3546, 0.8078], ["Si", 0.4533, 0.3833, 0.4373], ["O", 0.5725, 0.6747, 0.2771], ["O", 0.6756, 0.2813, 0.6589], ["Si", 0.9163, 0.7102, 0.5303], ["O", 0.8095, 0.0243, 0.504], ["O", 0.6989, 0.9488, 0.8982], ["O", 0.0558, 0.832, 0.3407], ["O", 0.3491, 0.4461, 0.6681], ["O", 0.7463, 0.2034, 0.8989], ["O", 0.2561, 0.6188, 0.6672], ["O", 0.9007, 0.4008, 0.3818], ["Si", 0.5231, 0.2504, 0.661], ["Si", 0.8332, 0.3327, 0.263], ["O", 0.7676, 0.359, 0.2184], ["O", 0.3727, 0.9942, 0.452], ["Si", 0.237, 0.7477, 0.6716], ["Si", 0.3336, 0.8427, 0.436], ["O", 0.1521, 0.5697, 0.7661], ["Si", 0.0207, 0.9862, 0.4066], ["Si", 0.6003, 0.1911, 0.3263], ["O", 0.15, 0.0018, 0.4329], ["Si", 0.7869, 0.4422, 0.787], ["O", 0.3229, 0.9117, 0.8502], ["Si", 0.4522, 0.0171, 0.8184], ["H", 0.2485, 0.3507, 0.2129], ["H", 0.7746, 0.3311, 0.1875], ["H", 0.4401, 0.5363, 0.1879], ["H", 0.7055, 0.4926, 0.2227], ["H", 0.2718, 0.0475, 0.8921], ["H", 0.7278, 0.6322, 0.9064], ["H", 0.7678, 0.924, 0.8988], ["H", 0.2975, 0.1918, 0.8898]]}, "definitions": "The barrier for holes is the channel's valence edge less the insulator's, and that for electrons is the insulator's conduction edge less the channel's. By our own rule, the glass's valence edge passes over one filled level for every 20 anions, which in oxides usually puts it 0.2 to 0.7 eV under the highest, and with nitrogen can put it further. Its conduction edge passes over up to as many empty levels that are spread over fewer than ten atoms.", "run_times": ["r²SCAN and HSE06 on the channel in our DFT code, 2 runs (3 to 12 atoms): 24 to 45 s each on 16 vCPUs (AMD EPYC, Intel Xeon).", "melt, quench and vibrations of the glass with PET-MAD, 6 runs (117 atoms): 2,438 to 2,602 s each on 4 vCPUs (AMD EPYC).", "r²SCAN relaxation of the glass in our DFT code, 6 runs (117 atoms): 114 to 294 s each on 16 vCPUs (AMD EPYC, Intel Xeon).", "levels of the glass in our DFT code, once with HSE06 and twice with dielectric-dependent PBE0, 6 runs (117 atoms): 205 to 374 s each on 16 vCPUs (AMD EPYC, Intel Xeon).", "melt and quench of the film with PET-MAD, 16 runs (150 atoms): 1,723 to 2,804 s each on 4 vCPUs (AMD EPYC).", "relaxation of the sheet on the film with PET-MAD and D3, 16 runs (186 atoms): 330 to 785 s each on 4 vCPUs (AMD EPYC).", "r²SCAN+rVV10 relaxation of the stack in our DFT code, 16 runs (186 atoms): 70 to 357 s each on 16 vCPUs (AMD EPYC, Intel Xeon)."]}